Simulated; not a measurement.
{"formula": "La2Ag3", "space_group": "I4/mmm", "property": "electric field gradients and quadrupole couplings", "method": {"name": "r²SCAN", "program": "dft", "known_error": "In our tests on 74 crystals, 83 quadrupole couplings of various elements lay typically 10% from the measured ones, and within 25% four times in five, though small ones can be far off."}, "notes": ["The gradients are for atoms at rest. Vzz is the tensor's principal value of largest size. A coupling is the size of eQVzz/h, for the isotope's tabulated quadrupole moment Q (Stone, IAEA, INDC(NDS)-0833, 2021). A site's number counts its element's sites in the structure's order."], "caution": "Some of these results are doubtful; see the notes after them.", "structure": {"cell": {"a": 3.783, "c": 17.833}, "sites": [["La", "4e", 0, 0, 0.391], ["Ag", "2a", 0, 0, 0], ["Ag", "4e", 0, 0, 0.2132]], "relaxed_in": "r²SCAN", "starting_structure": "a calculated one from the Alexandria database"}, "values": {"sites": {"La": {"Vzz_1e21_V_per_m2": -4.77, "asymmetry": 0.0, "Vzz_axis": "along c (towards a neighbouring Ag)", "isotope": "139La", "quadrupole_coupling_size_MHz": 23.8, "highest_NQR_line_MHz": 5.09}, "Ag1": {"Vzz_1e21_V_per_m2": -1.17, "asymmetry": 0.0}, "Ag2": {"Vzz_1e21_V_per_m2": 0.63, "asymmetry": 0.0}}}, "ground_state": {"method": "r²SCAN", "program": "dft", "energy_above_hull_meV_per_atom": 47, "magnetic_order": "none"}, "notes_on_the_results": {"notes": ["At Ag1 and Ag2, a coarser mesh of k-points may change the gradient by up to a quarter, or by 0.04 × 10²¹ V/m² where it is small.", "The remaining notes are on the crystal's structure and ground state.", "Another structure of this formula, one from Alexandria in space group Cmcm, lies 28 meV per atom below the crystal."]}, "run_times": {"this_property": ["r²SCAN single point with electric field gradients, 2 runs (5 atoms): 27 s (1,600 k-points) and 41 s (3,125 k-points) on 4 vCPUs (Intel Xeon)."]}}